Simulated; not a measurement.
{"material": "amorphous Zr₇₂Si₂₈ oxide", "family": "amorphous high-κ oxides", "design": {"base": "Zr", "second": "Si", "second_percent": 28, "third": null, "third_percent": 0, "fourth": null, "fourth_percent": 0, "nitrogen": 0}, "nominal_atomic_percent": {"O": 66.67, "Si": 9.33, "Zr": 24.0}, "method": "One cell of this glass, which learned potentials quenched from the melt and DFT then relaxed. One cell's values scatter about the glass's. Springs kept the hot anions from pairing. So fast a quench leaves more disorder than a real glass has, and the composition may really crystallise or unmix. VASP then calculated the cells in r²SCAN+rVV10 at one k-point, without spin. A cell counts as relaxed if no force is over 0.15 eV/Å. A learned potential proposes how the ions follow a strain or a field, and directions in which it slides are pinned. That can leave one cell's modulus a fifth too high. The moduli are Voigt's averages, an upper bound. Neighbours are counted within 1.32 times the cation's usual distance to its three nearest anions, and their means are over the cations. The mean bond length averages each kind of bond's median. The formation energy is from the elements' crystals and molecules, whose runs had their own cutoff and k-meshes, with no correction. The electrons' responses are plain r²SCAN's. The spectrum is of independent electrons on a finer mesh, with the empty bands raised by HSE06's shift. Tauc's line is fitted where α is 30,000 to 200,000 per cm, and no gap is given where it ends well below the cells' lowest transitions. The index is at 633 nm, from ε∞ in a finite field, with that spectrum's dispersion.", "check_against_measurements": {"summary": "Against measurements on dense films and bulk glasses of oxides and oxynitrides, this method's mean error, and its root-mean-square error in a change, were: density 1% low and 5% (45 cases); Young's modulus 18% low and 21% (29 cases); index 1% high and 3% (34 cases); dielectric constant κ 3% low and 37% (76 cases); Tauc gap 13% low and 23% (31 cases, and 1 with no value). Over amorphous materials of all sorts, they were 1% high and 2% for 50 bond lengths, and 1% high and 13% for 53 coordination numbers. No formation energy or thermal conductivity was compared.", "properties": {"density": {"bar": "met", "least_change_taken_as_resolved": "12%"}, "Young's modulus": {"bar": "missed, with an error in a change of 21% (23% among films), against a bar of 11% and 64% for predicting no change", "least_change_taken_as_resolved": "26%"}, "refractive index": {"bar": "missed, with an error in a change of 4.1% among films, against a bar of 3.5% and 19% for predicting no change", "least_change_taken_as_resolved": "7%"}, "dielectric constant κ": {"bar": "missed, with an error in a change of 37% (45% among films), against a bar of 15% and 90% for predicting no change", "least_change_taken_as_resolved": "57%"}, "Tauc gap": {"bar": "missed, with an error in a change of 23%, against a bar of 9% and 39% for predicting no change", "least_change_taken_as_resolved": "26%"}, "mean bond length": {"bar": "missed, with an error in a change of 2.7% among films, against a bar of 2% and 22% for predicting no change", "least_change_taken_as_resolved": "4%"}, "mean coordination number": {"bar": "missed, with an error in a change of 13% (15% among films), against a bar of 10% and 69% for predicting no change", "least_change_taken_as_resolved": "17%"}}}, "known_limit": "In the comparison with measurements, five of nine films with much La or Zr had a calculated κ of 1.6 to 1.8 times the measured one, though two of LaLuO₃ had a third too little. So a rise in κ that comes from adding either may not be real.", "atoms_in_the_cell": {"O": 66, "Si": 9, "Zr": 24}, "density_g_per_cm3": 4.808, "youngs_modulus_gpa": 132.722, "mean_coordination": 5.97, "mean_bond_length_angstrom": 2.041, "formation_energy_ev_per_atom": -3.452, "bulk_modulus_gpa": 100.601, "shear_modulus_gpa": 51.84, "failures": [], "structure_from_the_learned_potential": {"cubic_cell_side_angstrom": 10.667, "positions_angstrom": {"O": [[1.552, 8.022, 4.597], [3.252, 0.057, 6.916], [2.186, 2.608, 3.636], [0.778, 0.551, 3.605], [5.901, 6.4, 2.772], [0.99, 6.765, 9.517], [8.368, 5.14, 4.724], [2.631, 8.786, 0.153], [1.005, 10.054, 5.964], [3.652, 8.468, 8.068], [4.388, 3.613, 2.501], [10.036, 3.521, 3.554], [7.558, 3.362, 9.15], [6.395, 1.689, 7.3], [9.018, 0.102, 7.138], [4.051, 7.421, 5.447], [8.755, 5.155, 1.958], [7.562, 10.173, 1.338], [9.151, 7.784, 7.756], [8.01, 5.265, 7.271], [1.349, 8.881, 2.249], [7.379, 0.776, 9.707], [9.578, 8.918, 2.341], [8.697, 2.849, 6.702], [0.663, 3.459, 0.967], [4.464, 1.557, 5.306], [10.536, 5.501, 7.245], [3.125, 4.985, 4.622], [2.174, 4.891, 2.339], [9.53, 8.675, 5.4], [7.691, 7.439, 1.169], [5.952, 7.621, 9.827], [3.56, 7.532, 2.477], [9.891, 1.995, 9.306], [5.216, 2.192, 9.513], [5.665, 9.728, 5.385], [2.559, 5.601, 7.742], [7.275, 8.679, 3.583], [5.429, 6.76, 7.685], [9.06, 1.557, 1.908], [0.587, 0.836, 0.636], [8.378, 0.71, 4.851], [6.257, 2.101, 1.24], [3.812, 5.668, 0.311], [8.575, 5.788, 9.919], [1.134, 7.7, 7.068], [6.694, 8.908, 7.773], [2.589, 2.771, 6.575], [5.087, 3.864, 7.108], [5.075, 9.944, 9.308], [5.177, 9.075, 1.35], [5.825, 5.422, 5.282], [10.413, 6.179, 3.942], [1.101, 9.648, 8.965], [0.11, 1.769, 5.925], [7.425, 7.431, 5.866], [9.624, 9.355, 10.186], [6.914, 2.968, 4.217], [3.706, 0.415, 0.669], [5.578, 0.43, 3.149], [2.964, 3.38, 10.602], [0.746, 6.619, 1.278], [2.672, 1.421, 8.914], [3.351, 10.146, 4.195], [6.406, 5.192, 0.56], [0.637, 4.177, 9.262]], "Si": [[3.066, 3.963, 3.359], [7.907, 5.831, 0.76], [6.732, 2.022, 8.857], [9.234, 1.419, 6.106], [1.142, 6.298, 7.949], [9.384, 4.967, 3.452], [5.258, 8.375, 8.492], [7.982, 8.765, 2.129], [4.823, 0.191, 4.555]], "Zr": [[4.081, 5.491, 6.443], [7.267, 1.583, 2.965], [1.2, 2.295, 9.958], [0.624, 8.406, 0.243], [1.78, 5.126, 0.196], [1.783, 6.758, 3.055], [5.748, 0.194, 0.4], [2.775, 8.836, 6.153], [5.139, 6.999, 1.059], [0.314, 2.185, 2.444], [3.038, 10.156, 9.327], [4.176, 1.97, 7.419], [10.472, 9.312, 7.532], [5.869, 7.273, 4.463], [9.208, 0.545, 0.067], [6.888, 3.846, 5.985], [7.603, 9.497, 5.991], [4.861, 3.651, 0.579], [3.3, 9.577, 2.018], [9.361, 3.976, 8.486], [9.344, 6.577, 5.857], [0.173, 9.388, 3.946], [7.407, 6.874, 8.358], [1.981, 1.316, 5.384]]}}, "structure_relaxed_by_dft": {"cubic_cell_side_angstrom": 10.65, "positions_angstrom": {"O": [[1.544, 8.0, 4.638], [3.255, 0.062, 6.913], [2.184, 2.601, 3.639], [0.775, 0.536, 3.598], [5.938, 6.364, 2.744], [0.958, 6.765, 9.529], [8.343, 5.147, 4.699], [2.639, 8.763, 0.196], [0.984, 10.05, 5.987], [3.632, 8.451, 8.079], [4.396, 3.619, 2.521], [10.02, 3.512, 3.552], [7.559, 3.359, 9.134], [6.388, 1.688, 7.277], [8.997, 0.108, 7.112], [4.033, 7.421, 5.458], [8.754, 5.147, 1.943], [7.561, 10.152, 1.323], [9.107, 7.773, 7.732], [7.989, 5.252, 7.245], [1.386, 8.843, 2.301], [7.37, 0.772, 9.682], [9.605, 8.915, 2.259], [8.675, 2.846, 6.68], [0.661, 3.438, 0.967], [4.468, 1.574, 5.299], [10.506, 5.496, 7.242], [3.071, 5.029, 4.595], [2.164, 4.87, 2.322], [9.509, 8.65, 5.391], [7.693, 7.427, 1.14], [5.933, 7.594, 9.814], [3.616, 7.532, 2.555], [9.889, 1.978, 9.27], [5.214, 2.193, 9.492], [5.66, 9.711, 5.352], [2.543, 5.615, 7.745], [7.3, 8.657, 3.561], [5.406, 6.733, 7.672], [9.035, 1.566, 1.88], [0.589, 0.802, 0.632], [8.361, 0.703, 4.817], [6.243, 2.092, 1.231], [3.796, 5.676, 0.312], [8.573, 5.774, 9.889], [1.095, 7.707, 7.092], [6.667, 8.884, 7.746], [2.581, 2.781, 6.568], [5.081, 3.869, 7.096], [5.076, 9.924, 9.296], [5.184, 9.058, 1.341], [5.785, 5.414, 5.244], [10.406, 6.177, 3.928], [1.127, 9.628, 8.984], [0.098, 1.787, 5.878], [7.388, 7.406, 5.837], [9.61, 9.344, 10.07], [6.919, 2.959, 4.201], [3.704, 0.423, 0.675], [5.538, 0.423, 3.121], [2.967, 3.374, 10.585], [0.778, 6.621, 1.31], [2.674, 1.419, 8.905], [3.329, 10.144, 4.217], [6.4, 5.173, 0.536], [0.643, 4.173, 9.246]], "Si": [[3.056, 3.96, 3.356], [7.9, 5.814, 0.743], [6.73, 2.021, 8.834], [9.212, 1.418, 6.075], [1.118, 6.299, 7.962], [9.373, 4.963, 3.441], [5.241, 8.353, 8.479], [7.993, 8.746, 2.102], [4.809, 0.202, 4.549]], "Zr": [[4.063, 5.489, 6.445], [7.26, 1.572, 2.956], [1.209, 2.292, 9.952], [0.621, 8.41, 0.295], [1.775, 5.126, 0.203], [1.822, 6.731, 3.105], [5.745, 0.191, 0.396], [2.753, 8.826, 6.172], [5.134, 6.985, 1.055], [0.304, 2.166, 2.445], [3.038, 10.145, 9.34], [4.167, 1.974, 7.413], [10.428, 9.306, 7.596], [5.831, 7.263, 4.422], [9.196, 0.536, 0.04], [6.866, 3.856, 5.959], [7.589, 9.468, 5.97], [4.861, 3.633, 0.583], [3.325, 9.569, 2.045], [9.358, 3.958, 8.456], [9.324, 6.574, 5.843], [0.175, 9.358, 3.953], [7.39, 6.847, 8.344], [1.971, 1.312, 5.377]]}}, "run_times": ["melt and quench on the learned potential PET-MAD-S 1.6, 6 runs (99 to 102 atoms): 7,022 to 9,393 s each on 4 vCPUs (AMD EPYC).", "r²SCAN+rVV10 relaxation in VASP, 6 runs (99 to 102 atoms): 268 to 1,523 s each on 16 vCPUs (AMD EPYC, Intel Xeon).", "r²SCAN response to a field in VASP, 4 runs (99 to 102 atoms): 900 to 1,843 s each on 16 vCPUs (AMD EPYC, Intel Xeon).", "r²SCAN+rVV10 force constants in VASP, 4 runs (99 to 102 atoms): 480 to 949 s each on 16 vCPUs (AMD EPYC, Intel Xeon).", "r²SCAN+rVV10 elastic constants in VASP, 5 runs (99 to 102 atoms): 573 to 1,002 s each on 16 vCPUs (AMD EPYC, Intel Xeon).", "HSE06 levels in VASP, 4 runs (99 to 102 atoms): 147 to 242 s each on 16 vCPUs (Intel Xeon).", "r²SCAN optical spectrum in VASP, 4 runs (99 to 102 atoms): 529 to 1,026 s each on 16 vCPUs (AMD EPYC, Intel Xeon).", "r²SCAN+rVV10 elastic constants in VASP, with no result: 1,615 s on 16 vCPUs (AMD EPYC).", "r²SCAN response to a field in VASP (again, by damped steps, as the Born charges had missed their sum rule) (99 atoms): 1,563 s on 16 vCPUs (Intel Xeon)."]}